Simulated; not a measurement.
{"formula": "FeNiRh2", "space_group": "P4/mmm", "property": "orbital make-up of the electronic states", "method": {"name": "r²SCAN, with Löwdin's projections of the states", "program": "our DFT code", "known_error": "In our tests on 61 crystals, our DFT code and VASP agreed within 0.05 eV on a centre and 1 point on a share nine times in ten, but another choice of orbitals often changes a share by 10 to 60% of itself, and typically moves a centre by 0.1 eV, or by 0.3 for an early metal's d and 0.7 for a metal's p."}, "notes": ["Our DFT code projects the states on free atoms' orbitals, made orthogonal by Löwdin's method, and our own script averages over energy, so counts and shares are approximate.", "A shell's centre is the mean energy of the middle 80% of its filled states, over all its element's atoms, and its marks are the means around their 10% and 90% points. Its count includes its share of the bonds, so a formally empty shell has one too.", "Energies are from the Fermi level, and states are counted down to −12 eV. A shell may have gaps between its marks, so its centre is a mean and needn't be a level. Weight in a distant band can pull a mark far out, and the centre too.", "Densities of states are of both spins, and are converged to about 5%, except beside narrow peaks and in dips. Those at the Fermi level are averaged over about 0.1 eV, so beside a steep edge they take in its tail.", "The rest of the states lies in shells that aren't named, such as most elements' outer s, or in no orbital, as between the atoms. Most metals' empty p shells aren't projected on, so their neighbours' counts and shares take in part of that weight.", "The remaining notes are on the crystal's structure and ground state.", "r²SCAN puts the magnetic metals Cr, Fe and Co too low in energy beside many of their compounds, so one that has been made can seem unstable, most of all where that element is among its competing phases.", "r²SCAN can give a metal moments that are too large, or that the real one lacks, and can choose the wrong order."], "caution": "The crystal's structure or ground state is in some doubt; see the notes after the results.", "values": {"filled_shells": {"Fe 3d": {"electrons_per_atom": 6.5, "centre_eV": -3.4, "lower_mark_eV": -5.2, "upper_mark_eV": -0.9}, "Ni 3d": {"electrons_per_atom": 8.7, "centre_eV": -1.94, "lower_mark_eV": -4.0, "upper_mark_eV": -0.5}, "Rh 4d": {"electrons_per_atom": 8.3, "centre_eV": -2.73, "lower_mark_eV": -5.1, "upper_mark_eV": -0.5}}, "states_at_the_fermi_level_per_eV_per_atom": 0.95, "mean_states_per_eV_per_atom_in_ranges_from_the_fermi_level": {"−1.5 to 0 eV": 1.73, "−0.3 to 0 eV": 1.21, "0 to 0.3 eV": 0.68, "0 to 1.5 eV": 0.79}, "shares_at_the_fermi_level_percent": {"Rh 4d": 53, "Ni 3d": 25, "Fe 3d": 11, "the rest": 11}, "states_at_the_fermi_level_per_eV_per_atom_of_its_element": {"Fe 3d": 0.41, "Ni 3d": 0.93, "Rh 4d": 1.01}}, "structure": {"cell": {"a": 3.776, "c": 3.585}, "sites": [["Fe", "1a", 0, 0, 0], ["Ni", "1c", 0.5, 0.5, 0], ["Rh", "2e", 0, 0.5, 0.5]], "relaxed_in": "r²SCAN", "starting_structure": "a calculated one from the Alexandria database"}, "ground_state": {"method": "r²SCAN", "program": "our DFT code", "energy_above_hull_meV_per_atom": 36, "magnetic_order": "ferromagnetic"}, "notes_on_the_results": {"notes": ["Within 1.5 eV of the Fermi level the density of states, per eV and atom and averaged over about 0.1 eV, is highest (2.15) at −1.30 eV. Within 1.5 eV of the Fermi level it is lowest (0.43) at +0.45 eV.", "The remaining notes are on the crystal's structure and ground state.", "The ground state leaves out spin–orbit coupling, which is strong on Rh, and can change or remove the moments, and with them the order and any gap."]}, "run_times": {"this_property": ["Our DFT code, r²SCAN single point with density of states (4 atoms, 10×10×10 k-mesh, 5,202-point k-mesh for the density of states, spin-polarised): 53 s on 4 vCPUs (AMD EPYC)."]}}